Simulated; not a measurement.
{"material": "amorphous Zr₀.₈Sm₀.₂O₁.₃₈N₀.₃₅ on 4H-SiC", "family": "amorphous insulators on GaN and silicon carbide", "design": {"channel": "4H-SiC", "host": "Zr", "guest": "Sm", "share": 0.2, "nitrogen": 0.2}, "what": "one periodic stack of partly crystallised Zr₀.₈Sm₀.₂O₁.₃₈N₀.₃₅ and 4H-SiC(0001), with two interfaces", "formula": "Sm7Zr28C120H24N15O56Si120", "method": "Quenched from the melt with the learned potential PET-MAD, and partly relaxed in r²SCAN (our DFT code) with the channel's inner planes held. The barriers use this stack's line-up, HSE06 edges for the channel, and dielectric-dependent PBE0 edges for the vibrating glass. The channel is two mirrored halves, whose backs are capped with hydrogen and face each other across a gap.", "check_against_measurements": {"summary": "Barriers for holes were compared with 18 photoemission values from three groups, mostly of simple oxides on GaN. A change of insulator within one group's values was 0.63 eV off, against 1.03 eV for predicting no change, but among the metal oxides alone it was hardly better than predicting no change. Barriers for electrons failed the same check (1.6 eV off, no better than no change), and oxynitrides, the interface's own dipole and the other properties are unchecked.", "properties": {"barrier for holes": {"bar": "missed, with an error in a change of 0.63 eV, where 0.5 was allowed and predicting no change gives 1.03", "least_change_taken_as_resolved": "0.65 eV"}}, "failed": {"barrier for electrons": "an error in a change of 1.63 eV, against a bar of 0.50 and 1.60 for predicting no change"}}, "known_limit": "Against 12 measured cases on GaN and SiC, ten of this method's conduction edges were within about 0.8 eV, as often high as low. MgO's was about 3 eV too low, and that of an oxide of Al and Ti 1.5 eV too high. So a change in the barrier for electrons between insulators was no better than predicting none. Where our DFT code holds a lanthanide's 4f shell in the core, it uses pslibrary's PAW files with an added f projector. That projector was set by agreement with VASP, so a repeat in VASP isn't wholly independent.", "caveats": ["The learned potential treated Sm as Y. DFT has Sm with its 4f shell in the core, so the edges leave out any 4f levels.", "By our own rule, a cell is partly crystallised if its cations' strongest Bragg peak is over half a perfect crystal's. Glassy ones have 0.15 to 0.4 of it, and some lie between.", "The hybrid's gaps of these glasses can miss those of real films by about 2 eV either way. Silica's is 9.9 eV against a measured 8.9 (Afanas'ev and Stesmans, 2000), and MgO's barriers on GaN are 2.3 eV for holes and 0.1 for electrons, against a measured 1.2 and 2.8 (Supardan and colleagues, 2019)."], "quench_ps": 13.8, "partly_crystallised": true, "strongest_bragg_peak_of_the_cations": 0.517, "barriers_ev": {"electrons": -0.637, "holes": 1.686}, "r2scan_gap_at_one_k_point_ev": 1.884, "largest_force_left_ev_angstrom": 0.07, "structure_from_learned_potential": {"lattice_angstrom": [[9.228, 5.328, 0.0], [-9.228, 5.328, 0.0], [0.0, 0.0, 44.13]], "sites_fractional": [["Si", 0.0059, 0.5033, 0.6202], ["Si", 0.1662, 0.8358, 0.6221], ["Si", 0.0015, 0.0018, 0.6214], ["Si", 0.1691, 0.3345, 0.6208], ["Si", 0.3356, 0.6738, 0.62], ["Si", 0.3386, 0.1697, 0.6216], ["Si", 0.4995, 0.5019, 0.6191], ["Si", 0.6674, 0.8346, 0.6212], ["Si", 0.5034, 0.0054, 0.623], ["Si", 0.671, 0.3368, 0.6219], ["Si", 0.8243, 0.6618, 0.6206], ["Si", 0.837, 0.1694, 0.622], ["C", 0.1683, 0.6706, 0.6063], ["C", 0.3351, 0.0018, 0.6074], ["C", 0.1694, 0.1678, 0.6075], ["C", 0.3321, 0.5031, 0.6066], ["C", 0.5029, 0.8385, 0.6071], ["C", 0.5035, 0.3358, 0.6066], ["C", 0.6646, 0.6689, 0.6056], ["C", 0.8353, 0.0025, 0.6075], ["C", 0.6703, 0.1693, 0.6077], ["C", 0.8367, 0.5015, 0.607], ["C", 0.9965, 0.8324, 0.6077], ["C", 0.002, 0.3339, 0.6068], ["Si", 0.1668, 0.6676, 0.5638], ["Si", 0.3339, 0.0003, 0.5646], ["Si", 0.1671, 0.1666, 0.5643], ["Si", 0.3327, 0.5005, 0.5638], ["Si", 0.5005, 0.8346, 0.5642], ["Si", 0.5008, 0.3332, 0.564], ["Si", 0.6664, 0.6674, 0.5635], ["Si", 0.8335, 0.0005, 0.5643], ["Si", 0.6671, 0.1669, 0.5646], ["Si", 0.8338, 0.5001, 0.5641], ["Si", 0.9993, 0.8332, 0.5645], ["Si", 0.9999, 0.333, 0.564], ["C", 0.1667, 0.5, 0.5498], ["C", 0.3333, 0.8333, 0.5498], ["C", 0.1667, 1.0, 0.5498], ["C", 0.3333, 0.3333, 0.5498], ["C", 0.5, 0.6667, 0.5498], ["C", 0.5, 0.1667, 0.5498], ["C", 0.6667, 0.5, 0.5498], ["C", 0.8333, 0.8333, 0.5498], ["C", 0.6667, 1.0, 0.5498], ["C", 0.8333, 0.3333, 0.5498], ["C", 0.0, 0.6667, 0.5498], ["C", 0.0, 0.1667, 0.5498], ["Si", 0.1667, 0.5, 0.5069], ["Si", 0.3333, 0.8333, 0.5069], ["Si", 0.1667, 1.0, 0.5069], ["Si", 0.3333, 0.3333, 0.5069], ["Si", 0.5, 0.6667, 0.5069], ["Si", 0.5, 0.1667, 0.5069], ["Si", 0.6667, 0.5, 0.5069], ["Si", 0.8333, 0.8333, 0.5069], ["Si", 0.6667, 1.0, 0.5069], ["Si", 0.8333, 0.3333, 0.5069], ["Si", 0.0, 0.6667, 0.5069], ["Si", 0.0, 0.1667, 0.5069], ["C", 0.1667, 0.6667, 0.4926], ["C", 0.3333, 0.0, 0.4926], ["C", 0.1667, 0.1667, 0.4926], ["C", 0.3333, 0.5, 0.4926], ["C", 0.5, 0.8333, 0.4926], ["C", 0.5, 0.3333, 0.4926], ["C", 0.6667, 0.6667, 0.4926], ["C", 0.8333, 0.0, 0.4926], ["C", 0.6667, 0.1667, 0.4926], ["C", 0.8333, 0.5, 0.4926], ["C", 0.0, 0.8333, 0.4926], ["C", 0.0, 0.3333, 0.4926], ["Si", 0.1667, 0.6667, 0.4498], ["Si", 0.3333, 0.0, 0.4498], ["Si", 0.1667, 0.1667, 0.4498], ["Si", 0.3333, 0.5, 0.4498], ["Si", 0.5, 0.8333, 0.4498], ["Si", 0.5, 0.3333, 0.4498], ["Si", 0.6667, 0.6667, 0.4498], ["Si", 0.8333, 0.0, 0.4498], ["Si", 0.6667, 0.1667, 0.4498], ["Si", 0.8333, 0.5, 0.4498], ["Si", 0.0, 0.8333, 0.4498], ["Si", 0.0, 0.3333, 0.4498], ["C", 1.0, 0.5, 0.4357], ["C", 0.1667, 0.8333, 0.4357], ["C", 0.0, 0.0, 0.4357], ["C", 0.1667, 0.3333, 0.4357], ["C", 0.3333, 0.6667, 0.4357], ["C", 0.3333, 0.1667, 0.4357], ["C", 0.5, 0.5, 0.4357], ["C", 0.6667, 0.8333, 0.4357], ["C", 0.5, 1.0, 0.4357], ["C", 0.6667, 0.3333, 0.4357], ["C", 0.8333, 0.6667, 0.4357], ["C", 0.8333, 0.1667, 0.4357], ["Si", 1.0, 0.5, 0.3928], ["Si", 0.1667, 0.8333, 0.3928], ["Si", 0.0, 0.0, 0.3928], ["Si", 0.1667, 0.3333, 0.3928], ["Si", 0.3333, 0.6667, 0.3928], ["Si", 0.3333, 0.1667, 0.3928], ["Si", 0.5, 0.5, 0.3928], ["Si", 0.6667, 0.8333, 0.3928], ["Si", 0.5, 1.0, 0.3928], ["Si", 0.6667, 0.3333, 0.3928], ["Si", 0.8333, 0.6667, 0.3928], ["Si", 0.8333, 0.1667, 0.3928], ["C", 0.1667, 0.6667, 0.3785], ["C", 0.3333, 0.0, 0.3785], ["C", 0.1667, 0.1667, 0.3785], ["C", 0.3333, 0.5, 0.3785], ["C", 0.5, 0.8333, 0.3785], ["C", 0.5, 0.3333, 0.3785], ["C", 0.6667, 0.6667, 0.3785], ["C", 0.8333, 0.0, 0.3785], ["C", 0.6667, 0.1667, 0.3785], ["C", 0.8333, 0.5, 0.3785], ["C", 0.0, 0.8333, 0.3785], ["C", 0.0, 0.3333, 0.3785], ["H", 0.1667, 0.6667, 0.3542], ["H", 0.3333, 0.0, 0.3542], ["H", 0.1667, 0.1667, 0.3542], ["H", 0.3333, 0.5, 0.3542], ["H", 0.5, 0.8333, 0.3542], ["H", 0.5, 0.3333, 0.3542], ["H", 0.6667, 0.6667, 0.3542], ["H", 0.8333, 0.0, 0.3542], ["H", 0.6667, 0.1667, 0.3542], ["H", 0.8333, 0.5, 0.3542], ["H", 0.0, 0.8333, 0.3542], ["H", 0.0, 0.3333, 0.3542], ["Si", 0.9983, 0.5082, 0.9999], ["Si", 0.1656, 0.8337, 0.0003], ["Si", 0.9985, 0.0005, 0.0004], ["Si", 0.1651, 0.3338, 0.9982], ["Si", 0.3333, 0.6692, 0.9992], ["Si", 0.3319, 0.1677, 0.9965], ["Si", 0.4999, 0.5045, 0.9968], ["Si", 0.6681, 0.8409, 0.0013], ["Si", 0.5029, 0.0023, 0.0004], ["Si", 0.6666, 0.3353, 0.9997], ["Si", 0.827, 0.67, 0.9991], ["Si", 0.8369, 0.1739, 0.0017], ["C", 0.1674, 0.6698, 0.0146], ["C", 0.334, 0.0031, 0.0126], ["C", 0.1674, 0.1684, 0.013], ["C", 0.3328, 0.5006, 0.0126], ["C", 0.4994, 0.8356, 0.0145], ["C", 0.4978, 0.3352, 0.0122], ["C", 0.6627, 0.6699, 0.0139], ["C", 0.835, 0.0048, 0.015], ["C", 0.667, 0.1696, 0.0146], ["C", 0.8303, 0.5036, 0.0138], ["C", 0.9983, 0.8334, 0.0141], ["C", 0.003, 0.3409, 0.0138], ["Si", 0.1668, 0.6671, 0.0571], ["Si", 0.3335, 0.001, 0.0565], ["Si", 0.1676, 0.1675, 0.0564], ["Si", 0.3334, 0.4998, 0.0561], ["Si", 0.4996, 0.8334, 0.0572], ["Si", 0.499, 0.3337, 0.056], ["Si", 0.6654, 0.6665, 0.0567], ["Si", 0.8338, 0.0007, 0.0575], ["Si", 0.6665, 0.1673, 0.0573], ["Si", 0.8327, 0.5007, 0.0568], ["Si", 0.9995, 0.8329, 0.0569], ["Si", 0.0012, 0.3352, 0.0568], ["C", 0.1667, 0.5, 0.0712], ["C", 0.3333, 0.8333, 0.0712], ["C", 0.1667, 1.0, 0.0712], ["C", 0.3333, 0.3333, 0.0712], ["C", 0.5, 0.6667, 0.0712], ["C", 0.5, 0.1667, 0.0712], ["C", 0.6667, 0.5, 0.0712], ["C", 0.8333, 0.8333, 0.0712], ["C", 0.6667, 1.0, 0.0712], ["C", 0.8333, 0.3333, 0.0712], ["C", 0.0, 0.6667, 0.0712], ["C", 0.0, 0.1667, 0.0712], ["Si", 0.1667, 0.5, 0.1141], ["Si", 0.3333, 0.8333, 0.1141], ["Si", 0.1667, 1.0, 0.1141], ["Si", 0.3333, 0.3333, 0.1141], ["Si", 0.5, 0.6667, 0.1141], ["Si", 0.5, 0.1667, 0.1141], ["Si", 0.6667, 0.5, 0.1141], ["Si", 0.8333, 0.8333, 0.1141], ["Si", 0.6667, 1.0, 0.1141], ["Si", 0.8333, 0.3333, 0.1141], ["Si", 0.0, 0.6667, 0.1141], ["Si", 0.0, 0.1667, 0.1141], ["C", 0.1667, 0.6667, 0.1284], ["C", 0.3333, 0.0, 0.1284], ["C", 0.1667, 0.1667, 0.1284], ["C", 0.3333, 0.5, 0.1284], ["C", 0.5, 0.8333, 0.1284], ["C", 0.5, 0.3333, 0.1284], ["C", 0.6667, 0.6667, 0.1284], ["C", 0.8333, 0.0, 0.1284], ["C", 0.6667, 0.1667, 0.1284], ["C", 0.8333, 0.5, 0.1284], ["C", 0.0, 0.8333, 0.1284], ["C", 0.0, 0.3333, 0.1284], ["Si", 0.1667, 0.6667, 0.1712], ["Si", 0.3333, 0.0, 0.1712], ["Si", 0.1667, 0.1667, 0.1712], ["Si", 0.3333, 0.5, 0.1712], ["Si", 0.5, 0.8333, 0.1712], ["Si", 0.5, 0.3333, 0.1712], ["Si", 0.6667, 0.6667, 0.1712], ["Si", 0.8333, 0.0, 0.1712], ["Si", 0.6667, 0.1667, 0.1712], ["Si", 0.8333, 0.5, 0.1712], ["Si", 0.0, 0.8333, 0.1712], ["Si", 0.0, 0.3333, 0.1712], ["C", 1.0, 0.5, 0.1853], ["C", 0.1667, 0.8333, 0.1853], ["C", 0.0, 0.0, 0.1853], ["C", 0.1667, 0.3333, 0.1853], ["C", 0.3333, 0.6667, 0.1853], ["C", 0.3333, 0.1667, 0.1853], ["C", 0.5, 0.5, 0.1853], ["C", 0.6667, 0.8333, 0.1853], ["C", 0.5, 1.0, 0.1853], ["C", 0.6667, 0.3333, 0.1853], ["C", 0.8333, 0.6667, 0.1853], ["C", 0.8333, 0.1667, 0.1853], ["Si", 1.0, 0.5, 0.2282], ["Si", 0.1667, 0.8333, 0.2282], ["Si", 0.0, 0.0, 0.2282], ["Si", 0.1667, 0.3333, 0.2282], ["Si", 0.3333, 0.6667, 0.2282], ["Si", 0.3333, 0.1667, 0.2282], ["Si", 0.5, 0.5, 0.2282], ["Si", 0.6667, 0.8333, 0.2282], ["Si", 0.5, 1.0, 0.2282], ["Si", 0.6667, 0.3333, 0.2282], ["Si", 0.8333, 0.6667, 0.2282], ["Si", 0.8333, 0.1667, 0.2282], ["C", 0.1667, 0.6667, 0.2425], ["C", 0.3333, 0.0, 0.2425], ["C", 0.1667, 0.1667, 0.2425], ["C", 0.3333, 0.5, 0.2425], ["C", 0.5, 0.8333, 0.2425], ["C", 0.5, 0.3333, 0.2425], ["C", 0.6667, 0.6667, 0.2425], ["C", 0.8333, 0.0, 0.2425], ["C", 0.6667, 0.1667, 0.2425], ["C", 0.8333, 0.5, 0.2425], ["C", 0.0, 0.8333, 0.2425], ["C", 0.0, 0.3333, 0.2425], ["H", 0.1667, 0.6667, 0.2668], ["H", 0.3333, 0.0, 0.2668], ["H", 0.1667, 0.1667, 0.2668], ["H", 0.3333, 0.5, 0.2668], ["H", 0.5, 0.8333, 0.2668], ["H", 0.5, 0.3333, 0.2668], ["H", 0.6667, 0.6667, 0.2668], ["H", 0.8333, 0.0, 0.2668], ["H", 0.6667, 0.1667, 0.2668], ["H", 0.8333, 0.5, 0.2668], ["H", 0.0, 0.8333, 0.2668], ["H", 0.0, 0.3333, 0.2668], ["Zr", 0.0671, 0.1353, 0.8048], ["O", 0.0028, 0.0058, 0.6592], ["O", 0.0747, 0.2915, 0.7767], ["N", 0.1641, 0.8344, 0.6605], ["O", 0.6537, 0.8777, 0.9074], ["Zr", 0.6809, 0.9872, 0.689], ["O", 0.8779, 0.6721, 0.772], ["O", 0.9992, 0.5281, 0.963], ["O", 0.7561, 0.7281, 0.7163], ["Zr", 0.0357, 0.1606, 0.6933], ["O", 0.5127, 0.9848, 0.8495], ["O", 0.1209, 0.4411, 0.885], ["O", 0.6519, 0.7422, 0.7758], ["O", 0.2488, 0.2857, 0.8971], ["Zr", 0.2254, 0.0317, 0.7534], ["O", 0.3329, 0.559, 0.7781], ["O", 0.2016, 0.6712, 0.7147], ["O", 0.0537, 0.9659, 0.7819], ["O", 0.6816, 0.1296, 0.7817], ["O", 0.1572, 0.8376, 0.8466], ["N", 0.8135, 0.6814, 0.9605], ["O", 0.9053, 0.5595, 0.7109], ["N", 0.6828, 0.3383, 0.6609], ["Zr", 0.2079, 0.5124, 0.6874], ["O", 0.4793, 0.8669, 0.7987], ["O", 0.836, 0.1786, 0.9648], ["O", 0.6015, 0.3772, 0.8911], ["O", 0.0209, 0.495, 0.6576], ["Zr", 0.0456, 0.6622, 0.746], ["Zr", 0.6672, 0.562, 0.8654], ["Zr", 0.4959, 0.6709, 0.8078], ["Zr", 0.131, 0.132, 0.9314], ["O", 0.164, 0.8309, 0.9625], ["Zr", 0.9816, 0.221, 0.8719], ["O", 0.0037, 0.5994, 0.9037], ["Zr", 0.3196, 0.4516, 0.867], ["O", 0.9328, 0.1288, 0.9116], ["O", 0.5797, 0.1123, 0.9077], ["Sm", 0.496, 0.9726, 0.7549], ["N", 0.3249, 0.6423, 0.8435], ["Sm", 0.3374, 0.9594, 0.9294], ["N", 0.5102, 0.0109, 0.6624], ["Sm", 0.9609, 0.7986, 0.6847], ["O", 0.9993, 0.0004, 0.9635], ["O", 0.3685, 0.024, 0.7198], ["Sm", 0.141, 0.4853, 0.8056], ["O", 0.3314, 0.6846, 0.6576], ["Zr", 0.6977, 0.0444, 0.9357], ["N", 0.673, 0.3815, 0.8282], ["Zr", 0.4933, 0.8021, 0.8762], ["Zr", 0.6975, 0.0204, 0.8185], ["O", 0.8461, 0.6873, 0.8382], ["N", 0.8596, 0.0294, 0.7202], ["O", 0.1562, 0.3259, 0.9604], ["O", 0.4023, 0.142, 0.8443], ["Sm", 0.8707, 0.2107, 0.752], ["Zr", 0.5841, 0.5597, 0.6954], ["O", 0.6608, 0.3287, 0.9623], ["Zr", 0.3364, 0.9309, 0.819], ["O", 0.5243, 0.3723, 0.7155], ["O", 0.3846, 0.5309, 0.7093], ["Sm", 0.1562, 0.5141, 0.936], ["Zr", 0.6163, 0.2066, 0.8658], ["O", 0.1856, 0.1617, 0.7232], ["O", 0.356, 0.1799, 0.6585], ["O", 0.3299, 0.6686, 0.9625], ["O", 0.0115, 0.5422, 0.8341], ["O", 0.5152, 0.0012, 0.9627], ["N", 0.3194, 0.7744, 0.9], ["Zr", 0.1509, 0.6543, 0.8706], ["O", 0.9697, 0.485, 0.7746], ["N", 0.0408, 0.3477, 0.7119], ["O", 0.6987, 0.1927, 0.7137], ["N", 0.111, 0.9422, 0.9077], ["O", 0.1683, 0.3341, 0.6584], ["O", 0.4049, 0.0893, 0.7856], ["Zr", 0.5178, 0.3426, 0.9371], ["N", 0.7959, 0.1885, 0.8516], ["Zr", 0.8596, 0.5449, 0.8091], ["O", 0.4945, 0.505, 0.6556], ["Zr", 0.5083, 0.2061, 0.6882], ["O", 0.2826, 0.2341, 0.7834], ["N", 0.5107, 0.5099, 0.9564], ["Zr", 0.8402, 0.8396, 0.7561], ["O", 0.8581, 0.0312, 0.7896], ["O", 0.7928, 0.6452, 0.6571], ["N", 0.33, 0.1657, 0.9553], ["O", 0.6434, 0.8233, 0.8389], ["Sm", 0.2769, 0.3782, 0.7471], ["Zr", 0.8555, 0.3767, 0.6885], ["O", 0.9877, 0.0423, 0.8489], ["Zr", 0.4638, 0.2928, 0.8134], ["N", 0.4747, 0.4805, 0.8322], ["Zr", 0.3263, 0.8536, 0.6867], ["O", 0.6753, 0.8618, 0.9636], ["O", 0.8472, 0.1711, 0.6603], ["O", 0.2243, 0.8281, 0.7745], ["N", 0.8128, 0.7212, 0.8975], ["O", 0.5134, 0.8662, 0.7151], ["Zr", 0.666, 0.7061, 0.9332], ["O", 0.6701, 0.84, 0.6585], ["Zr", 0.9812, 0.7312, 0.933], ["Zr", 0.9861, 0.8668, 0.8692], ["O", 0.0589, 0.8564, 0.7301], ["O", 0.1481, 0.3147, 0.8356], ["O", 0.5098, 0.602, 0.8897]]}, "structure_after_r2scan": {"lattice_angstrom": [[9.228, 5.328, 0.0], [-9.228, 5.328, 0.0], [0.0, 0.0, 44.13]], "sites_fractional": [["Si", 0.0066, 0.501, 0.6203], ["Si", 0.1651, 0.8327, 0.6221], ["Si", 0.0022, 0.0017, 0.62], ["Si", 0.1696, 0.3327, 0.6202], ["Si", 0.3349, 0.67, 0.6193], ["Si", 0.3384, 0.1673, 0.6218], ["Si", 0.4994, 0.5003, 0.6189], ["Si", 0.6691, 0.833, 0.6203], ["Si", 0.5022, 0.0017, 0.6225], ["Si", 0.669, 0.3353, 0.6226], ["Si", 0.8249, 0.6599, 0.6209], ["Si", 0.8374, 0.1671, 0.6211], ["C", 0.168, 0.6685, 0.6062], ["C", 0.3342, 0.9995, 0.6074], ["C", 0.1709, 0.167, 0.607], ["C", 0.3327, 0.5012, 0.6062], ["C", 0.5029, 0.8356, 0.607], ["C", 0.5027, 0.3338, 0.6067], ["C", 0.6655, 0.6665, 0.6056], ["C", 0.8355, 0.0012, 0.6065], ["C", 0.6696, 0.1681, 0.608], ["C", 0.8365, 0.4996, 0.6075], ["C", 0.9963, 0.8307, 0.6078], ["C", 0.0024, 0.3324, 0.6065], ["Si", 0.1667, 0.6672, 0.5638], ["Si", 0.3336, 0.9998, 0.5645], ["Si", 0.1678, 0.1667, 0.564], ["Si", 0.3328, 0.5001, 0.5636], ["Si", 0.5004, 0.8341, 0.5641], ["Si", 0.5007, 0.3328, 0.5641], ["Si", 0.6666, 0.6669, 0.5634], ["Si", 0.8335, 0.0003, 0.5638], ["Si", 0.6669, 0.1669, 0.5646], ["Si", 0.8337, 0.4996, 0.5643], ["Si", 0.999, 0.8325, 0.5644], ["Si", 0.0001, 0.3328, 0.5638], ["C", 0.1667, 0.5, 0.5498], ["C", 0.3333, 0.8333, 0.5498], ["C", 0.1667, 1.0, 0.5498], ["C", 0.3333, 0.3333, 0.5498], ["C", 0.5, 0.6667, 0.5498], ["C", 0.5, 0.1667, 0.5498], ["C", 0.6667, 0.5, 0.5498], ["C", 0.8333, 0.8333, 0.5498], ["C", 0.6667, 1.0, 0.5498], ["C", 0.8333, 0.3333, 0.5498], ["C", 0.0, 0.6667, 0.5498], ["C", 0.0, 0.1667, 0.5498], ["Si", 0.1667, 0.5, 0.5069], ["Si", 0.3333, 0.8333, 0.5069], ["Si", 0.1667, 1.0, 0.5069], ["Si", 0.3333, 0.3333, 0.5069], ["Si", 0.5, 0.6667, 0.5069], ["Si", 0.5, 0.1667, 0.5069], ["Si", 0.6667, 0.5, 0.5069], ["Si", 0.8333, 0.8333, 0.5069], ["Si", 0.6667, 1.0, 0.5069], ["Si", 0.8333, 0.3333, 0.5069], ["Si", 0.0, 0.6667, 0.5069], ["Si", 0.0, 0.1667, 0.5069], ["C", 0.1667, 0.6667, 0.4926], ["C", 0.3333, 0.0, 0.4926], ["C", 0.1667, 0.1667, 0.4926], ["C", 0.3333, 0.5, 0.4926], ["C", 0.5, 0.8333, 0.4926], ["C", 0.5, 0.3333, 0.4926], ["C", 0.6667, 0.6667, 0.4926], ["C", 0.8333, 0.0, 0.4926], ["C", 0.6667, 0.1667, 0.4926], ["C", 0.8333, 0.5, 0.4926], ["C", 0.0, 0.8333, 0.4926], ["C", 0.0, 0.3333, 0.4926], ["Si", 0.1667, 0.6667, 0.4498], ["Si", 0.3333, 0.0, 0.4498], ["Si", 0.1667, 0.1667, 0.4498], ["Si", 0.3333, 0.5, 0.4498], ["Si", 0.5, 0.8333, 0.4498], ["Si", 0.5, 0.3333, 0.4498], ["Si", 0.6667, 0.6667, 0.4498], ["Si", 0.8333, 0.0, 0.4498], ["Si", 0.6667, 0.1667, 0.4498], ["Si", 0.8333, 0.5, 0.4498], ["Si", 0.0, 0.8333, 0.4498], ["Si", 0.0, 0.3333, 0.4498], ["C", 1.0, 0.5, 0.4357], ["C", 0.1667, 0.8333, 0.4357], ["C", 0.0, 0.0, 0.4357], ["C", 0.1667, 0.3333, 0.4357], ["C", 0.3333, 0.6667, 0.4357], ["C", 0.3333, 0.1667, 0.4357], ["C", 0.5, 0.5, 0.4357], ["C", 0.6667, 0.8333, 0.4357], ["C", 0.5, 1.0, 0.4357], ["C", 0.6667, 0.3333, 0.4357], ["C", 0.8333, 0.6667, 0.4357], ["C", 0.8333, 0.1667, 0.4357], ["Si", 1.0, 0.5, 0.3928], ["Si", 0.1667, 0.8333, 0.3928], ["Si", 0.0, 0.0, 0.3928], ["Si", 0.1667, 0.3333, 0.3928], ["Si", 0.3333, 0.6667, 0.3928], ["Si", 0.3333, 0.1667, 0.3928], ["Si", 0.5, 0.5, 0.3928], ["Si", 0.6667, 0.8333, 0.3928], ["Si", 0.5, 1.0, 0.3928], ["Si", 0.6667, 0.3333, 0.3928], ["Si", 0.8333, 0.6667, 0.3928], ["Si", 0.8333, 0.1667, 0.3928], ["C", 0.1667, 0.6667, 0.3785], ["C", 0.3333, 0.0, 0.3785], ["C", 0.1667, 0.1667, 0.3785], ["C", 0.3333, 0.5, 0.3785], ["C", 0.5, 0.8333, 0.3785], ["C", 0.5, 0.3333, 0.3785], ["C", 0.6667, 0.6667, 0.3785], ["C", 0.8333, 0.0, 0.3785], ["C", 0.6667, 0.1667, 0.3785], ["C", 0.8333, 0.5, 0.3785], ["C", 0.0, 0.8333, 0.3785], ["C", 0.0, 0.3333, 0.3785], ["H", 0.1667, 0.6667, 0.3542], ["H", 0.3333, 0.0, 0.3542], ["H", 0.1667, 0.1667, 0.3542], ["H", 0.3333, 0.5, 0.3542], ["H", 0.5, 0.8333, 0.3542], ["H", 0.5, 0.3333, 0.3542], ["H", 0.6667, 0.6667, 0.3542], ["H", 0.8333, 0.0, 0.3542], ["H", 0.6667, 0.1667, 0.3542], ["H", 0.8333, 0.5, 0.3542], ["H", 0.0, 0.8333, 0.3542], ["H", 0.0, 0.3333, 0.3542], ["Si", 0.9968, 0.5032, 0.0005], ["Si", 0.1614, 0.8285, 0.0015], ["Si", 0.9969, 0.9974, 0.0016], ["Si", 0.1642, 0.3267, 0.9992], ["Si", 0.3315, 0.6695, 0.9999], ["Si", 0.3295, 0.1605, 0.9977], ["Si", 0.4975, 0.4987, 0.9973], ["Si", 0.6674, 0.8353, 0.002], ["Si", 0.506, 0.9995, 0.0008], ["Si", 0.6618, 0.3309, 0.9987], ["Si", 0.8276, 0.666, 0.0003], ["Si", 0.8352, 0.1703, 0.0013], ["C", 0.1647, 0.6657, 0.0153], ["C", 0.3339, 0.9971, 0.0128], ["C", 0.1664, 0.1635, 0.0142], ["C", 0.3311, 0.4989, 0.0123], ["C", 0.4996, 0.8321, 0.015], ["C", 0.4954, 0.3309, 0.0128], ["C", 0.6618, 0.6653, 0.0143], ["C", 0.8331, 0.0018, 0.0153], ["C", 0.6672, 0.1687, 0.0145], ["C", 0.8282, 0.4981, 0.0138], ["C", 0.9967, 0.8311, 0.0151], ["C", 0.0019, 0.3365, 0.0138], ["Si", 0.1663, 0.6662, 0.0574], ["Si", 0.3336, 0.9998, 0.0566], ["Si", 0.1674, 0.1665, 0.0569], ["Si", 0.3331, 0.4997, 0.0561], ["Si", 0.4997, 0.8328, 0.0574], ["Si", 0.4987, 0.3329, 0.0562], ["Si", 0.6652, 0.6657, 0.057], ["Si", 0.8333, 0.0003, 0.0576], ["Si", 0.6667, 0.1674, 0.0571], ["Si", 0.832, 0.4993, 0.0568], ["Si", 0.9992, 0.8326, 0.0574], ["Si", 0.0007, 0.3343, 0.0569], ["C", 0.1667, 0.5, 0.0712], ["C", 0.3333, 0.8333, 0.0712], ["C", 0.1667, 1.0, 0.0712], ["C", 0.3333, 0.3333, 0.0712], ["C", 0.5, 0.6667, 0.0712], ["C", 0.5, 0.1667, 0.0712], ["C", 0.6667, 0.5, 0.0712], ["C", 0.8333, 0.8333, 0.0712], ["C", 0.6667, 1.0, 0.0712], ["C", 0.8333, 0.3333, 0.0712], ["C", 0.0, 0.6667, 0.0712], ["C", 0.0, 0.1667, 0.0712], ["Si", 0.1667, 0.5, 0.1141], ["Si", 0.3333, 0.8333, 0.1141], ["Si", 0.1667, 1.0, 0.1141], ["Si", 0.3333, 0.3333, 0.1141], ["Si", 0.5, 0.6667, 0.1141], ["Si", 0.5, 0.1667, 0.1141], ["Si", 0.6667, 0.5, 0.1141], ["Si", 0.8333, 0.8333, 0.1141], ["Si", 0.6667, 1.0, 0.1141], ["Si", 0.8333, 0.3333, 0.1141], ["Si", 0.0, 0.6667, 0.1141], ["Si", 0.0, 0.1667, 0.1141], ["C", 0.1667, 0.6667, 0.1284], ["C", 0.3333, 0.0, 0.1284], ["C", 0.1667, 0.1667, 0.1284], ["C", 0.3333, 0.5, 0.1284], ["C", 0.5, 0.8333, 0.1284], ["C", 0.5, 0.3333, 0.1284], ["C", 0.6667, 0.6667, 0.1284], ["C", 0.8333, 0.0, 0.1284], ["C", 0.6667, 0.1667, 0.1284], ["C", 0.8333, 0.5, 0.1284], ["C", 0.0, 0.8333, 0.1284], ["C", 0.0, 0.3333, 0.1284], ["Si", 0.1667, 0.6667, 0.1712], ["Si", 0.3333, 0.0, 0.1712], ["Si", 0.1667, 0.1667, 0.1712], ["Si", 0.3333, 0.5, 0.1712], ["Si", 0.5, 0.8333, 0.1712], ["Si", 0.5, 0.3333, 0.1712], ["Si", 0.6667, 0.6667, 0.1712], ["Si", 0.8333, 0.0, 0.1712], ["Si", 0.6667, 0.1667, 0.1712], ["Si", 0.8333, 0.5, 0.1712], ["Si", 0.0, 0.8333, 0.1712], ["Si", 0.0, 0.3333, 0.1712], ["C", 1.0, 0.5, 0.1853], ["C", 0.1667, 0.8333, 0.1853], ["C", 0.0, 0.0, 0.1853], ["C", 0.1667, 0.3333, 0.1853], ["C", 0.3333, 0.6667, 0.1853], ["C", 0.3333, 0.1667, 0.1853], ["C", 0.5, 0.5, 0.1853], ["C", 0.6667, 0.8333, 0.1853], ["C", 0.5, 1.0, 0.1853], ["C", 0.6667, 0.3333, 0.1853], ["C", 0.8333, 0.6667, 0.1853], ["C", 0.8333, 0.1667, 0.1853], ["Si", 1.0, 0.5, 0.2282], ["Si", 0.1667, 0.8333, 0.2282], ["Si", 0.0, 0.0, 0.2282], ["Si", 0.1667, 0.3333, 0.2282], ["Si", 0.3333, 0.6667, 0.2282], ["Si", 0.3333, 0.1667, 0.2282], ["Si", 0.5, 0.5, 0.2282], ["Si", 0.6667, 0.8333, 0.2282], ["Si", 0.5, 1.0, 0.2282], ["Si", 0.6667, 0.3333, 0.2282], ["Si", 0.8333, 0.6667, 0.2282], ["Si", 0.8333, 0.1667, 0.2282], ["C", 0.1667, 0.6667, 0.2425], ["C", 0.3333, 0.0, 0.2425], ["C", 0.1667, 0.1667, 0.2425], ["C", 0.3333, 0.5, 0.2425], ["C", 0.5, 0.8333, 0.2425], ["C", 0.5, 0.3333, 0.2425], ["C", 0.6667, 0.6667, 0.2425], ["C", 0.8333, 0.0, 0.2425], ["C", 0.6667, 0.1667, 0.2425], ["C", 0.8333, 0.5, 0.2425], ["C", 0.0, 0.8333, 0.2425], ["C", 0.0, 0.3333, 0.2425], ["H", 0.1667, 0.6667, 0.2668], ["H", 0.3333, 0.0, 0.2668], ["H", 0.1667, 0.1667, 0.2668], ["H", 0.3333, 0.5, 0.2668], ["H", 0.5, 0.8333, 0.2668], ["H", 0.5, 0.3333, 0.2668], ["H", 0.6667, 0.6667, 0.2668], ["H", 0.8333, 0.0, 0.2668], ["H", 0.6667, 0.1667, 0.2668], ["H", 0.8333, 0.5, 0.2668], ["H", 0.0, 0.8333, 0.2668], ["H", 0.0, 0.3333, 0.2668], ["Zr", 0.0708, 0.1098, 0.8033], ["O", 0.007, 0.0098, 0.6575], ["O", 0.0837, 0.2632, 0.7745], ["N", 0.1597, 0.8261, 0.6607], ["O", 0.6487, 0.8451, 0.9082], ["Zr", 0.681, 0.9773, 0.6883], ["O", 0.8677, 0.6384, 0.7737], ["O", 0.9985, 0.5212, 0.9632], ["O", 0.7492, 0.7006, 0.719], ["Zr", 0.0359, 0.1563, 0.6921], ["O", 0.5005, 0.9378, 0.8509], ["O", 0.1151, 0.3908, 0.8858], ["O", 0.6551, 0.7399, 0.7797], ["O", 0.2856, 0.2664, 0.903], ["Zr", 0.2243, 0.011, 0.7507], ["O", 0.3561, 0.5399, 0.7764], ["O", 0.2132, 0.6659, 0.7177], ["O", 0.0542, 0.9366, 0.7813], ["O", 0.6401, 0.041, 0.7775], ["O", 0.1437, 0.786, 0.8494], ["N", 0.8163, 0.6713, 0.9618], ["O", 0.8892, 0.5281, 0.712], ["N", 0.6738, 0.3376, 0.6623], ["Zr", 0.2194, 0.5054, 0.6875], ["O", 0.4602, 0.8052, 0.8043], ["O", 0.8367, 0.1731, 0.9644], ["O", 0.5981, 0.3352, 0.8908], ["O", 0.0219, 0.4914, 0.6575], ["Zr", 0.0275, 0.6186, 0.7462], ["Zr", 0.6641, 0.5228, 0.8679], ["Zr", 0.4958, 0.6234, 0.8114], ["Zr", 0.1292, 0.097, 0.9316], ["O", 0.1485, 0.817, 0.9641], ["Zr", 0.9663, 0.1754, 0.8694], ["O", 0.9969, 0.5575, 0.9039], ["Zr", 0.313, 0.4065, 0.8677], ["O", 0.9277, 0.1001, 0.911], ["O", 0.5828, 0.072, 0.907], ["Sm", 0.4276, 0.8367, 0.7555], ["N", 0.3218, 0.5935, 0.8449], ["Sm", 0.3386, 0.9082, 0.9321], ["N", 0.5061, 0.0034, 0.6621], ["Sm", 0.9617, 0.8118, 0.6859], ["O", 0.9955, 0.9952, 0.9648], ["O", 0.3659, 0.9943, 0.7204], ["Sm", 0.1449, 0.4682, 0.8012], ["O", 0.3291, 0.6762, 0.6571], ["Zr", 0.7099, 0.026, 0.9355], ["N", 0.6658, 0.3295, 0.8264], ["Zr", 0.4895, 0.7608, 0.8772], ["Zr", 0.6805, 0.9641, 0.8158], ["O", 0.8387, 0.6404, 0.8401], ["N", 0.8618, 0.013, 0.7174], ["O", 0.1575, 0.3099, 0.9619], ["O", 0.3936, 0.0965, 0.8442], ["Sm", 0.8536, 0.1813, 0.7529], ["Zr", 0.6016, 0.5331, 0.6927], ["O", 0.6423, 0.3214, 0.9616], ["Zr", 0.3195, 0.8731, 0.8213], ["O", 0.5095, 0.347, 0.7174], ["O", 0.3983, 0.5238, 0.7071], ["Sm", 0.1597, 0.4911, 0.9366], ["Zr", 0.6062, 0.159, 0.8653], ["O", 0.1792, 0.1318, 0.7205], ["O", 0.3561, 0.1721, 0.659], ["O", 0.3256, 0.6825, 0.963], ["O", 0.9972, 0.4859, 0.835], ["O", 0.5289, 0.9969, 0.9637], ["N", 0.3089, 0.7199, 0.9004], ["Zr", 0.137, 0.5982, 0.871], ["O", 0.9379, 0.4299, 0.7735], ["N", 0.0465, 0.3427, 0.7115], ["O", 0.7019, 0.18, 0.7106], ["N", 0.1022, 0.906, 0.9088], ["O", 0.1725, 0.3326, 0.6578], ["O", 0.3601, 0.0007, 0.785], ["Zr", 0.4891, 0.3223, 0.9352], ["N", 0.782, 0.1375, 0.8491], ["Zr", 0.8505, 0.5005, 0.8098], ["O", 0.4946, 0.5008, 0.6553], ["Zr", 0.5052, 0.1853, 0.6884], ["O", 0.293, 0.1999, 0.7811], ["N", 0.5037, 0.4988, 0.9571], ["Zr", 0.8375, 0.8066, 0.7588], ["O", 0.8631, 0.0107, 0.7901], ["O", 0.7948, 0.6414, 0.6579], ["N", 0.3217, 0.1477, 0.9574], ["O", 0.6411, 0.7782, 0.8414], ["Sm", 0.3045, 0.3588, 0.7437], ["Zr", 0.8569, 0.3605, 0.6867], ["O", 0.9884, 0.0041, 0.8491], ["Zr", 0.457, 0.2469, 0.8136], ["N", 0.4687, 0.4309, 0.8339], ["Zr", 0.3226, 0.8396, 0.6849], ["O", 0.6767, 0.8475, 0.9642], ["O", 0.8485, 0.1685, 0.6595], ["O", 0.1903, 0.7064, 0.7828], ["N", 0.8072, 0.6805, 0.8993], ["O", 0.5121, 0.8381, 0.7104], ["Zr", 0.6658, 0.6855, 0.9344], ["O", 0.6794, 0.8395, 0.6573], ["Zr", 0.9728, 0.6897, 0.9347], ["Zr", 0.9821, 0.8277, 0.8699], ["O", 0.0598, 0.8214, 0.7324], ["O", 0.1456, 0.2752, 0.8359], ["O", 0.5072, 0.5629, 0.8909]]}, "definitions": "The barrier for holes is the channel's valence edge less the insulator's, and that for electrons is the insulator's conduction edge less the channel's. By our own rule, the glass's valence edge passes over one filled level for every 20 anions, which in oxides usually puts it 0.2 to 0.7 eV under the highest, and with nitrogen can put it further. Its conduction edge passes over up to as many empty levels that are spread over fewer than ten atoms.", "run_times": ["r²SCAN and HSE06 on the channel's crystal in our DFT code (8 atoms): 8 s on 16 vCPUs (Intel Xeon).", "melt, quench and vibrations of the glass with PET-MAD, 6 runs (101 atoms): 1,404 to 2,249 s each on 4 vCPUs (AMD EPYC, Intel Xeon).", "r²SCAN relaxation of the glass in our DFT code, 6 runs (101 atoms): 191 to 884 s each on 16 vCPUs (AMD EPYC, Intel Xeon).", "levels of the glass in our DFT code, once with HSE06 and twice with dielectric-dependent PBE0, 6 runs (101 atoms): 217 to 870 s each on 16 vCPUs (AMD EPYC, Intel Xeon).", "melt and quench of the insulator on the channel with PET-MAD, 10 runs (274 atoms): 856 to 3,423 s each on 16 vCPUs (AMD EPYC, Intel Xeon).", "r²SCAN relaxation of the stack in our DFT code, 10 runs (370 atoms): 209 to 352 s each on 16 vCPUs (AMD EPYC)."]}